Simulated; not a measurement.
{"step": "Al(N(CH3)2)I* → Al(N(CH3)2)* + I*", "face": "Al₃Sc(111)", "about": "Part of a network of reactions for the thermal atomic layer deposition of Al3Sc on itself. The slab was cut from the crystal at rev-vdW-DF2's lattice (a = 4.094 Å), and is 7.3 Å thick, with its lowest 50% of atoms held and Al and Sc outermost. In rev-vdW-DF2 it had the lowest surface energy of 9 endings of 5 low-index faces that aren't polar, each in its smallest cell, at chemical potentials midway between those of the film's equilibria with its two neighbouring solids. In rev-vdW-DF2's tests of this slab with Cl, CO and an adatom, a finer k-mesh than the energies' moved an energy of adsorption by up to 0.03 eV (2.3%), a wider cell (where the site was the same) by 0.04 eV (2.8%), and more held layers by 0.11 eV (7.6%), where the percentages are of those energies' mean size.", "method": "Plane-wave PAW DFT in our DFT code. rev-vdW-DF2 made the structures and vibrations, from starts that learned potentials proposed, and r²SCAN+rVV10, optB88-vdW and RPBE are single points on those structures. optB88-vdW is close kin to rev-vdW-DF2, so their agreement shows little, and RPBE has no dispersion, so it binds large fragments too weakly. A star marks what is adsorbed. Each fragment is alone in its cell on a clean face, where a film that grows is crowded and rough. Energies are electronic, with no zero-point energy unless they say so. The slab is Al48Sc16, with its lowest 32 atoms held, in a cell of 1.16 nm² by 25 Å, with a dipole correction. Its k-mesh is 2×2 shifted for structures and 3×3 shifted for energies, which are extrapolated from a Gaussian smearing of 0.2 eV. Each energy had a search for lower electronic states. rev-vdW-DF2's also tested for a magnet, and the other methods have spin only where it found one. Wavenumbers are with the slab held still, so by the reduced mass the stretch of a bond to one of its atoms is too low, by up to about half where that atom is much the lighter. Reactants and products are each at their lowest found, and apart, from runs that aren't among those timed here. Atoms count as bonded within 1.22 times the sum of their covalent radii plus 0.1 Å, and hollows of different stacking aren't told apart.", "search": "The learned potential PET-MAD began 18 scans and 40 guesses with the bonds half made, and refined the lowest, which it also tried at 24 other places. Another learned potential climbed from 32 copies of the lowest tops. DFT tried 4 of the lowest paths, and a lower one may exist. Moves between sites and conformers are taken to be faster than the step. One calculator jumped between all these structures, which is the likely cause of any warning on its trajectory's energy.", "known_errors": ["Against 15 barriers of small molecules on Ru, Rh, Ir and NiAl, derived from measurements (three are those of functionals that match molecular beams, one of them RPBE), the mean absolute error was 0.41 eV (46% of the mean size) in rev-vdW-DF2, 0.50 (55%) in r²SCAN+rVV10, 0.35 (39%) in optB88-vdW and 0.16 (18%) in RPBE. On average rev-vdW-DF2 put the 7 from the gas 0.56 eV (77%) too low, the 5 splittings on the surface 0.29 eV (31%) too low and the 3 recombinations 0.28 eV (22%) too high. In rev-vdW-DF2, 29 differences between them of over 0.2 eV (0.87 on average) were 58% off, and 86% had the right sign. So rev-vdW-DF2 missed our pass mark (0.2 eV and 25%, with differences under 50% off and 85% right in sign). RPBE met it. Trends between faces are barely tested. No measured case had a halogen, a precursor or a large ligand, or was on Mo or a silicide.", "In all 26 whole reactions that were checked against tabulated enthalpies (of metal halides, carbonyls and RuO₄), all four methods put the way from the gaseous precursor to the film too far uphill, by a mean 1.6 to 1.9 eV a molecule (47% to 57% of the mean size). Their spread doesn't show this error, and how it's shared among the steps is unknown.", "A random 162 steps were searched again on PET-MAD alone, about three times as hard and from another seed. In rev-vdW-DF2 its top was over 0.1 eV lower (about 14% of a typical barrier) in 24, and that much higher in 11. Only 10 of the lower ones were converged saddles that lead to the products, and those were at most 0.5 eV lower.", "As a test of the program alone, VASP made r²SCAN+rVV10 single points on the same structures for 1099 steps of smaller fragments without spin. Its barriers differed from our DFT code's by a mean 0.004 eV (0.6% of their mean size), and by at most 0.03."], "outcome": "The top is a saddle that was converged on DFT's forces, with a negative curvature along its mode. DFT relaxations from its two sides gave the structures before and after it. Those could stop at 0.05 eV/Å, so either may be a shelf and no true minimum.", "top_above_the_reactants_eV": {"rev-vdW-DF2": 0.29, "r²SCAN+rVV10": 0.32, "optB88-vdW": 0.32, "RPBE": 0.14, "range": "0.18 eV, 67% of their mean size (0.03 eV without RPBE)"}, "reaction_energy_eV": {"rev-vdW-DF2": 0.12, "r²SCAN+rVV10": 0.05, "optB88-vdW": 0.18, "RPBE": -0.14, "range": "0.32 eV, 261% of their mean size (0.13 eV without RPBE)", "signs": "differ, but only by RPBE's"}, "rates": {"about": "By transition-state theory, at kT/h over the highest in free energy of the top and the two sides, with no tunnelling, diffusion or count of equivalent paths. Where two fragments meet, a constant is per site, and is to be multiplied by both coverages. The adsorbate's atoms vibrate harmonically on a rigid slab, with imaginary modes and those under 50 cm⁻¹ raised to that, which understates the entropy of what is loosely bound.", "°C": [200, 300, 400], "forward": {"rev-vdW-DF2_zero_point_change_to_the_top_eV": -0.03, "rev-vdW-DF2_prefactor_over_the_top_at_300_°C_per_s": "5.8e+13", "log10_rate_constant_per_s": {"rev-vdW-DF2": [11.0, 11.5, 11.9], "r²SCAN+rVV10": [10.7, 11.3, 11.7], "optB88-vdW": [10.6, 11.2, 11.6], "RPBE": [12.6, 12.9, 13.0], "range": [2.0, 1.7, 1.4], "range_without_RPBE": [0.4, 0.3, 0.3]}}, "backward": {"rev-vdW-DF2_zero_point_change_to_the_top_eV": 0.0, "rev-vdW-DF2_prefactor_over_the_top_at_300_°C_per_s": "2.4e+12", "log10_rate_constant_per_s": {"rev-vdW-DF2": [10.6, 10.9, 11.2], "r²SCAN+rVV10": [9.6, 10.1, 10.4], "optB88-vdW": [10.9, 11.1, 11.3], "RPBE": [9.4, 10.0, 10.3], "range": [1.5, 1.1, 1.0], "range_without_RPBE": [1.3, 1.0, 0.9]}}}, "in_rev-vdW-DF2": {"apart": {"Al(N(CH3)2)I*": "Al to 2 Al and 1 Sc; N to 1 Sc", "Al(N(CH3)2)*": "Al to 3 Al", "I*": "I to 2 Al and 1 Sc"}, "along_the_path": {"before": {"eV_against_the_top_on_the_structures_mesh": -0.05, "parting_Al1–I11_Å": 2.71, "bonded": "Al to 2 Al and 1 Sc; I to 1 Sc"}, "top": {"eV_against_the_top_on_the_structures_mesh": 0.0, "parting_Al1–I11_Å": 3.1, "bonded": "Al to 3 Al and 1 Sc; I to 1 Al and 1 Sc"}, "after": {"eV_against_the_top_on_the_structures_mesh": -0.18, "parting_Al1–I11_Å": 4.47, "bonded": "Al to 3 Al; I to 2 Al and 1 Sc"}}, "at_the_top": {"bonds_to_the_slab_Å": {"Al1–Al(s)": [2.6, 2.6, 3.16], "Al1–Sc(s)": [3.1], "I11–Sc(s)": [2.92], "I11–Al(s)": [3.25]}, "own_bonds_Å": {"Al1–N6": 1.79, "C2–N6": 1.45, "N6–C7": 1.45, "Al1–I11": 3.1}, "bader_charge_e": -0.63, "bader_charges_e": {"Al1": 0.75, "C2": 0.35, "N6": -1.42, "C7": 0.35, "I11": -0.62}, "work_function_eV": {"clean": 4.43, "with_it": 4.29}, "d_band_centre_of_the_bonded_atoms_when_clean_eV": 1.95, "largest_move_of_a_slab_atom_Å": 0.26, "wavenumbers_cm-1": "52i 26 35 41 48 62 99 135 151 162 224 244 274 365 633 970 1052 1072 1116 1156 1254 1394 1414 1420 1425 1446 1465 2861 2867 2895 2904 2962 2988", "structure_Å": "Al1 0.00 0.00 1.88; C2 -0.97 -0.81 4.45; H3 -1.31 -1.86 4.60; H4 -0.67 -0.42 5.44; H5 -1.83 -0.22 4.10; N6 0.13 -0.74 3.51; C7 1.28 -1.53 3.92; H8 1.66 -1.20 4.90; H9 2.10 -1.42 3.19; H10 1.04 -2.61 3.99; I11 -1.15 2.79 2.60; Sc(s) 0.04 2.43 -0.04; Al(s) 0.06 -2.53 -0.01; Al(s) -1.53 -0.06 -0.22; Al(s) 1.65 0.00 -0.13; Al(s) -2.94 2.43 -0.08"}}, "run_times": ["a search for a fragment's poses with the learned potential PET-MAD (75 atoms): 670 s on 16 vCPUs (AMD EPYC).", "a search for a step's saddles with the learned potential PET-MAD (75 atoms): 697 s on 16 vCPUs (AMD EPYC).", "rev-vdW-DF2 search for a saddle and its ends in our DFT code, with the learned potential PET-MAD choosing the steps, 2 runs (75 atoms): 211 to 533 s each on 16 vCPUs (AMD EPYC).", "rev-vdW-DF2 relaxation of a slab in our DFT code (64 atoms): 17 s on 16 vCPUs (AMD EPYC).", "rev-vdW-DF2 single point on a slab in our DFT code, with a search for lower electronic states, 3 runs (64 to 75 atoms): 14 to 135 s each on 16 vCPUs (AMD EPYC).", "r²SCAN+rVV10 single point on a slab in our DFT code, with a search for lower electronic states, 2 runs (64 to 75 atoms): 59 to 109 s each on 16 vCPUs (AMD EPYC).", "optB88-vdW single point on a slab in our DFT code, with a search for lower electronic states, 2 runs (64 to 75 atoms): 23 to 47 s each on 16 vCPUs (AMD EPYC, Intel Xeon).", "RPBE single point on a slab in our DFT code, with a search for lower electronic states, 2 runs (64 to 75 atoms): 12 to 16 s each on 16 vCPUs (AMD EPYC).", "searches for saddles and their ends with a learned potential, and not DFT (75 atoms): 24 s on one shared H100.", "rev-vdW-DF2 force constants of an adsorbate by finite differences in our DFT code, 2 runs (75 atoms): 363 to 585 s each on 16 vCPUs (AMD EPYC)."]}